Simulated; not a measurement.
{"series": "Guests making the same hops into vacancies of amorphous TaB₂, in which only the guest changes", "guest": "Ga", "host": "amorphous TaB₂", "what": "One Ga atom on a site of Ta, hopping into a vacancy of that site's element beside it. A real glass needn't diffuse by vacancies, which can close up, above all when it's warm.", "method": "Plane-wave PAW DFT in our DFT code, in neutral cells at the host's own lattice, with a Gaussian smearing of 0.1 eV and no vibrational terms. r²SCAN relaxed the atoms to about 0.025 eV/Å, and ran climbing-image elastic bands to 0.06, at the one k-point (¼, ¼, ¼) and without the program's default test that a top has only one unstable direction. Its energies are single points with a search for lower electronic states, on a shifted 2×2×2 mesh, with a smooth cutoff centred on 510 eV, and are extrapolated to no smearing. PBEsol and RPBE have the same structures, scaled to the host's volume in that functional, with no relaxation or search of their own, so a very low barrier can come out negative. They start from r²SCAN's state, or for a foreign guest from V to Ni afresh, with a moment on it.", "search": "The learned potential PET-MAD-S 1.6 tried 24 random vacancies, each with up to three of its nearest like atoms. 24 stayed open at both ends of a hop with a barrier, and each took its easiest such hop. r²SCAN ran 12 of them for the host's own atom, and these are among those that it confirmed. So they aren't a fair sample of all its sites, and probably favour that atom over a guest. A guest starts from that atom's band. The potential also relaxed three bowed paths for it, and r²SCAN ran the lowest that went another way, if that was about as low. Other neighbours' hops, and the vacancy's way back round the guest, weren't tried.", "definitions": "The substitution energy is that of exchanging a host atom for the guest, with both elements as reservoirs. It and the binding count from any lower state to which the host relaxed once its atom was put back (host_settled_by_eV). A vacancy's formation energy is against its own element too. The binding is positive where the guest makes the vacancy cheaper to form. The barrier is the path's top over its start. The activation over the host's own atom is the guest's barrier, less that atom's on the same hop and less the binding. An element's reference is its crystal, relaxed in each functional: orthorhombic (α) Ga; body-centred cubic Ta. A rate is (kT/h) exp(−barrier/kT), with that prefactor assumed, for a guest that is already at the start. It ignores the hop back, and so is no rate of diffusion. Neighbours lie within 0.45 Å of the sum of the two covalent radii. Charges and volumes are Bader's, and are null where the program warned of unstable basins at or beside the guest, and for Be, whose charges proved erratic. Moments are Hirshfeld's, and in a host that is otherwise no magnet a small one on the cell alone may be an artefact. atoms_near lists those within 3.6 Å of the guest, by their x, y and z from it in Å. band is at the one k-point, and gives each image's distance of the guest from its start in Å, and its energy in eV. Of the other bands, an unfinished one was usually stopped as too high, so its top is no saddle, and one to no well ends under 0.05 eV below its top. band's_warnings are the program's own codes. estimated_change_at_a_relaxed_volume_eV comes from the pressures and the bulk modulus, and isn't included in any value.", "lab_check": "This sort of host hasn't been checked. In metallic glasses, changes between guests in the main method's mean activation over the host's own atom missed those in measured activation energies of diffusion by 105% of their size.", "known_errors": "Sites differ, and one guest's barriers in one host scatter by a median 60% of their mean. A missed path leaves a barrier too high. Twice as many bowed paths from another seed moved 48 barriers by a mean of 0.000 eV (0.0% of their mean size). Going from the one k-point to the mesh moved 1309 barriers of voids and vacancies by a mean of 0.05 eV (5% of their mean size), and a 3×3×3 mesh then moved 16 voids' barriers by a mean of 0.02 eV (1% of their mean size). VASP's r²SCAN, on the same structures, differed from 23 barriers by a mean of 0.005 eV (0.5% of their mean size). The test of a top's order left 13 voids' barriers unchanged, 12 of them in metallic glasses. Three more, in trial cells of nitrides, gave no comparison, as the repeat found a lower start. No larger cell was tried.", "the_host": {"cells": "3 periodic cells with no surface, chosen from four or five for a low energy and no strong Bragg peak, though so small a cell can be partly ordered or demixed. Learned potentials quenched them from the melt (NEP89, under 1 GPa, at about 40 K/ps). The learned PET-MAD-S 1.6 annealed each briefly and kept whichever of 520 or more local disturbances, swaps of unlike atoms among them, lowered it, and r²SCAN relaxed it to about zero stress. Such a glass can still settle further, and a deposited film can be more porous, less pure or crystalline.", "atoms_in_a_cell": {"B": 80, "Ta": 40}, "in_r²SCAN_without_spin": {"density_g_cm3": 11.28, "one_cell's_rough_bulk_modulus_GPa": 250, "states_at_the_Fermi_level_per_eV_and_atom": 0.24, "mean_Bader_charges_e": {"B": -0.72, "Ta": 1.44}}}, "over_the_hops": {"on_Ta_sites": {"substitution_energy_eV": {"count": 4, "mean": {"r²SCAN": 2.84, "PBEsol": 2.81, "RPBE": 2.74}, "r²SCAN's_range": [2.38, 3.16], "r²SCAN's_standard_error": 0.17, "methods'_agreement_beyond_0.05_eV": {"on_each_member's_sign": {"agree": 4, "disagree": 0}, "on_each_pair's_order": {"agree": 6, "disagree": 0}}}, "binding_to_the_vacancy_eV": {"count": 2, "mean": {"r²SCAN": 0.32, "PBEsol": 0.36, "RPBE": 0.33}, "r²SCAN's_range": [0.27, 0.36], "r²SCAN's_standard_error": 0.05, "methods'_agreement_beyond_0.05_eV": {"on_each_member's_sign": {"agree": 2, "disagree": 0}, "on_each_pair's_order": {"agree": 1, "disagree": 0}}}, "barrier_eV": {"count": 3, "mean": {"r²SCAN": 0.29, "PBEsol": 0.28, "RPBE": 0.26}, "r²SCAN's_range": [0.14, 0.55], "r²SCAN's_standard_error": 0.13, "methods'_agreement_beyond_0.05_eV": {"on_each_member's_sign": {"agree": 3, "disagree": 0}, "on_each_pair's_order": {"agree": 2, "disagree": 0, "too_close_to_tell": 1}}}, "activation_over_the_host's_own_atom_eV": {"count": 1, "mean": {"r²SCAN": -2.11, "PBEsol": -2.19, "RPBE": -2.0}, "methods'_agreement_beyond_0.05_eV": {"on_each_member's_sign": {"agree": 1, "disagree": 0}}}}}, "hops": [{"hop": 1, "cell": 1, "between_sites_of": "Ta", "no_binding": "The guest's places with and without the vacancy are 1.1 Å apart, so the difference between two sites might count as binding.", "doubts": ["At the start, the guest lies over 1 Å from its place in the hop of the host's own atom."], "barrier_eV": {"r²SCAN": 0.14, "PBEsol": 0.17, "RPBE": 0.11}, "end_over_start_eV": {"r²SCAN": 0.04, "PBEsol": 0.03, "RPBE": 0.02}, "substitution_energy_eV": {"r²SCAN": 3.16, "PBEsol": 3.13, "RPBE": 2.96}, "barrier_of_the_host's_own_atom_eV": {"r²SCAN": 1.9, "PBEsol": 2.16, "RPBE": 1.85}, "vacancy's_formation_energy_with_no_guest_eV": {"r²SCAN": 2.58, "PBEsol": 2.84, "RPBE": 2.42}, "log10_of_the_hop's_rate_per_s": {"100 °C": {"r²SCAN": 10.9, "PBEsol": 10.6, "RPBE": 11.4, "spread": 0.8}, "400 °C": {"r²SCAN": 12.1, "PBEsol": 11.9, "RPBE": 12.3, "spread": 0.4}}, "in_r²SCAN": {"with_no_vacancy": {"distance_from_the_site_Å": 0.3, "neighbours": {"B": {"count": 1, "shortest_Å": 2.25, "mean_Å": 2.25}, "Ta": {"count": 7, "shortest_Å": 2.76, "mean_Å": 2.98}}, "charge_e": 0.47, "volume_Å³": 12.8, "moment_μB": 0.0}, "at_the_start": {"neighbours": {"B": {"count": 4, "shortest_Å": 2.21, "mean_Å": 2.26}, "Ta": {"count": 4, "shortest_Å": 2.73, "mean_Å": 2.94}}, "charge_e": 0.54, "volume_Å³": 14.0, "moment_μB": 0.0, "atoms_near": "B -0.82 2.04 0.14; B 0.60 -1.53 1.48; B -0.35 -2.18 0.20; B -1.65 -1.51 -0.89; B 0.91 2.30 0.55; Ta -1.74 0.52 -2.03; B -2.42 1.27 0.20; Ta 0.57 2.19 -1.81; Ta 1.50 0.47 2.46; B 2.31 -1.37 1.17; B 2.36 1.74 -0.19; B -2.06 -2.29 0.56; Ta 0.09 -2.09 -2.43; B -0.09 -1.32 3.09; B 2.96 -1.58 -0.37; B -2.03 2.63 -0.89; B 1.30 0.49 -3.25"}, "at_the_top": {"neighbours": {"B": {"count": 4, "shortest_Å": 2.17, "mean_Å": 2.28}, "Ta": {"count": 3, "shortest_Å": 2.62, "mean_Å": 2.98}}, "charge_e": 0.68, "volume_Å³": 13.3, "moment_μB": 0.0, "atoms_near": "B -0.16 1.92 -0.98; B 1.20 -1.81 0.44; B -1.85 0.96 -0.83; B 0.23 -2.30 -0.86; Ta 2.13 0.15 1.52; B 1.53 2.10 -0.53; B 0.49 -1.60 2.05; B -1.04 -1.71 -1.95; B 0.22 1.64 2.33; B -1.48 -2.51 -0.50; Ta -1.50 2.43 0.94; B -1.19 -1.73 2.36; B -2.18 -2.16 1.02; B 2.89 -1.59 0.10; Ta -1.16 0.29 -3.08; B -1.49 2.33 -1.89; B -1.32 1.22 2.92; B -3.30 1.03 0.09; B 2.98 1.56 -1.24"}, "moving_most_across_the_top": "the guest", "at_the_end": {"neighbours": {"B": {"count": 5, "shortest_Å": 2.2, "mean_Å": 2.35}, "Ta": {"count": 3, "shortest_Å": 2.65, "mean_Å": 2.75}}, "charge_e": 0.61, "volume_Å³": 12.4, "moment_μB": 0.0}, "jump_Å": 2.3, "neighbours_left_behind": 7, "other_atoms_that_moved_over_1_Å": [], "band": [[0.0, 0.0], [0.3, 0.01], [0.6, 0.04], [0.9, 0.09], [1.2, 0.12], [1.4, 0.11], [1.9, 0.06], [2.3, 0.02]], "other_bands'_tops_eV": ["0.12"], "moved_with_spin": false, "rise_in_the_cell's_pressure_from_start_to_top_GPa": 0.28, "estimated_change_at_a_relaxed_volume_eV": {"barrier": 0.0}}}, {"hop": 2, "cell": 1, "between_sites_of": "Ta", "barrier_eV": {"r²SCAN": 0.55, "PBEsol": 0.58, "RPBE": 0.58}, "end_over_start_eV": {"r²SCAN": 0.26, "PBEsol": 0.18, "RPBE": 0.25}, "substitution_energy_eV": {"r²SCAN": 2.98, "PBEsol": 2.94, "RPBE": 2.86}, "binding_to_the_vacancy_eV": {"r²SCAN": 0.27, "PBEsol": 0.28, "RPBE": 0.26}, "activation_over_the_host's_own_atom_eV": {"r²SCAN": -2.11, "PBEsol": -2.19, "RPBE": -2.0}, "barrier_of_the_host's_own_atom_eV": {"r²SCAN": 2.4, "PBEsol": 2.49, "RPBE": 2.32}, "vacancy's_formation_energy_with_no_guest_eV": {"r²SCAN": 2.21, "PBEsol": 2.64, "RPBE": 2.1}, "log10_of_the_hop's_rate_per_s": {"100 °C": {"r²SCAN": 5.5, "PBEsol": 5.1, "RPBE": 5.0, "spread": 0.5}, "400 °C": {"r²SCAN": 9.0, "PBEsol": 8.8, "RPBE": 8.8, "spread": 0.2}}, "in_r²SCAN": {"with_no_vacancy": {"distance_from_the_site_Å": 0.5, "neighbours": {"B": {"count": 4, "shortest_Å": 2.14, "mean_Å": 2.28}, "Ta": {"count": 6, "shortest_Å": 2.9, "mean_Å": 3.04}}, "charge_e": 0.84, "volume_Å³": 10.8, "moment_μB": 0.0}, "at_the_start": {"neighbours": {"B": {"count": 7, "shortest_Å": 2.16, "mean_Å": 2.37}, "Ta": {"count": 4, "shortest_Å": 2.85, "mean_Å": 3.08}}, "charge_e": 0.95, "volume_Å³": 11.0, "moment_μB": 0.0, "atoms_near": "B -2.13 0.31 0.11; B 1.37 1.81 0.46; B 1.23 0.93 1.80; B 0.14 -2.15 -1.01; B 0.55 2.15 -0.90; B 1.74 -1.41 -1.05; B -1.92 -0.83 1.38; B 0.58 -0.45 2.41; B -0.55 -1.73 2.02; B 1.20 1.28 -2.20; Ta -1.43 1.62 -1.87; B 2.42 0.05 -1.80; B -1.15 -0.38 2.82; Ta 1.49 -2.42 1.31; Ta -2.01 -1.59 -1.81; B 2.80 1.01 1.01; Ta 0.49 -0.76 -3.05; B -2.54 1.93 0.29; Ta -1.58 -3.13 0.54"}, "at_the_top": {"neighbours": {"B": {"count": 6, "shortest_Å": 1.99, "mean_Å": 2.22}, "Ta": {"count": 3, "shortest_Å": 2.76, "mean_Å": 3.09}}, "charge_e": 0.97, "volume_Å³": 11.7, "moment_μB": 0.0, "atoms_near": "B -1.78 -0.70 -0.56; B 1.69 0.05 1.23; B 1.90 0.96 -0.13; B 0.94 1.30 -1.45; B -1.51 -1.77 0.78; B 1.04 -1.37 1.81; B -2.46 0.87 -0.43; B -0.73 -1.30 2.23; Ta -0.99 0.73 -2.47; B -0.11 -2.63 1.39; B 1.50 2.61 -0.55; Ta 0.31 0.54 3.10; B 1.60 0.38 -2.75; B -1.23 2.04 2.22; B 3.25 0.12 0.42; Ta -2.61 0.07 2.12; B -2.14 2.33 -1.36; B 0.55 -3.04 -1.56; B 2.14 -2.33 -1.62; B -3.07 -0.61 -1.74"}, "moving_most_across_the_top": "the guest", "at_the_end": {"neighbours": {"B": {"count": 6, "shortest_Å": 2.13, "mean_Å": 2.29}, "Ta": {"count": 3, "shortest_Å": 2.85, "mean_Å": 2.9}}, "charge_e": 0.92, "volume_Å³": 11.1, "moment_μB": 0.0}, "jump_Å": 1.99, "neighbours_left_behind": 6, "other_atoms_that_moved_over_1_Å": [], "band": [[0.0, 0.0], [0.2, 0.06], [0.5, 0.26], [0.8, 0.42], [1.1, 0.52], [1.5, 0.45], [1.8, 0.36], [2.0, 0.31]], "moved_with_spin": false, "rise_in_the_cell's_pressure_from_start_to_top_GPa": 0.31, "estimated_change_at_a_relaxed_volume_eV": {"barrier": 0.01}}}, {"hop": 3, "cell": 2, "between_sites_of": "Ta", "no_barrier": "From both sites the guest relaxed to within 1 Å of one place, so it makes no hop between them.", "substitution_energy_eV": {"r²SCAN": 2.38, "PBEsol": 2.38, "RPBE": 2.35}, "binding_to_the_vacancy_eV": {"r²SCAN": 0.36, "PBEsol": 0.45, "RPBE": 0.4}, "barrier_of_the_host's_own_atom_eV": {"r²SCAN": 2.2, "PBEsol": 2.27, "RPBE": 2.14}, "vacancy's_formation_energy_with_no_guest_eV": {"r²SCAN": 2.17, "PBEsol": 2.62, "RPBE": 2.06}, "in_r²SCAN": {"with_no_vacancy": {"distance_from_the_site_Å": 0.4, "neighbours": {"B": {"count": 4, "shortest_Å": 2.09, "mean_Å": 2.19}, "Ta": {"count": 6, "shortest_Å": 2.75, "mean_Å": 3.0}}, "charge_e": 0.71, "volume_Å³": 11.0, "moment_μB": 0.0}, "at_the_start": {"neighbours": {"B": {"count": 6, "shortest_Å": 2.08, "mean_Å": 2.32}, "Ta": {"count": 3, "shortest_Å": 2.65, "mean_Å": 2.82}}, "charge_e": 0.75, "volume_Å³": 12.1, "moment_μB": 0.0, "atoms_near": "B -0.36 -1.56 1.34; B 1.86 0.62 -1.16; B -1.80 0.20 -1.40; B -0.60 1.47 1.74; B -1.23 -0.20 2.07; B 1.13 1.80 1.33; B 2.33 0.78 0.66; Ta 0.26 -0.21 -2.63; B 0.90 2.00 -1.82; Ta 1.28 -0.17 2.56; Ta -2.47 -1.56 0.42; B -1.70 -1.46 -1.98; B -0.32 -2.58 -1.84; B 3.01 -0.69 1.10; B 2.39 -0.72 -2.24; B 0.82 -2.54 2.06; B -1.72 2.68 1.14; B 0.22 3.43 -0.95; B -3.12 1.23 -1.25"}}}, {"hop": 4, "cell": 3, "between_sites_of": "Ta", "no_binding": "The guest's places with and without the vacancy are 1.7 Å apart, so the difference between two sites might count as binding.", "doubts": ["At the start, the guest lies over 1 Å from its place in the hop of the host's own atom."], "barrier_eV": {"r²SCAN": 0.16, "PBEsol": 0.11, "RPBE": 0.09}, "end_over_start_eV": {"r²SCAN": -0.08, "PBEsol": -0.13, "RPBE": -0.11}, "substitution_energy_eV": {"r²SCAN": 2.85, "PBEsol": 2.77, "RPBE": 2.79}, "barrier_of_the_host's_own_atom_eV": {"r²SCAN": 1.09, "PBEsol": 0.97, "RPBE": 1.02}, "vacancy's_formation_energy_with_no_guest_eV": {"r²SCAN": 2.67, "PBEsol": 2.96, "RPBE": 2.54}, "log10_of_the_hop's_rate_per_s": {"100 °C": {"r²SCAN": 10.7, "PBEsol": 11.4, "RPBE": 11.6, "spread": 0.9}, "400 °C": {"r²SCAN": 11.9, "PBEsol": 12.3, "RPBE": 12.5, "spread": 0.6}}, "in_r²SCAN": {"with_no_vacancy": {"distance_from_the_site_Å": 0.8, "neighbours": {"B": {"count": 7, "shortest_Å": 2.17, "mean_Å": 2.28}, "Ta": {"count": 4, "shortest_Å": 2.76, "mean_Å": 2.84}}, "charge_e": 0.64, "volume_Å³": 10.9, "moment_μB": 0.0}, "at_the_start": {"neighbours": {"B": {"count": 3, "shortest_Å": 2.07, "mean_Å": 2.09}, "Ta": {"count": 3, "shortest_Å": 2.87, "mean_Å": 3.01}}, "charge_e": 0.82, "volume_Å³": 11.9, "moment_μB": 0.0, "atoms_near": "B -0.40 0.36 2.00; B 1.44 -1.35 -0.67; B -1.29 0.98 -1.35; B -1.81 -0.53 1.68; B 1.24 1.16 1.87; B -2.29 -0.33 -1.15; B 2.67 0.05 -0.45; B 0.36 -1.99 -1.94; Ta 2.00 -1.10 1.74; B -1.30 -2.15 -1.39; B -0.18 1.47 -2.48; Ta -2.48 1.44 0.65; B 1.27 2.73 1.16; Ta 1.85 -0.13 -2.64; B -2.30 -2.11 1.39; Ta -1.21 -0.57 -3.15; B 0.57 0.26 3.37; B 2.69 1.71 -1.33; B -2.03 -2.91 -0.08; B 3.12 -1.69 -0.21; B -0.18 3.50 0.81"}, "at_the_top": {"neighbours": {"B": {"count": 4, "shortest_Å": 2.17, "mean_Å": 2.21}, "Ta": {"count": 4, "shortest_Å": 2.85, "mean_Å": 3.05}}, "charge_e": 0.8, "volume_Å³": 11.9, "moment_μB": 0.0, "atoms_near": "B -1.78 0.35 -1.18; B 0.66 0.57 2.03; B -0.82 -0.57 1.97; B 2.08 -0.83 -0.26; B 1.04 -2.22 -0.69; B 0.69 2.12 1.32; B -0.79 0.88 -2.40; B 2.08 1.38 -1.26; Ta 1.24 -0.66 -2.48; Ta 1.43 -1.78 1.93; Ta 2.76 1.06 0.95; B -2.83 -0.93 -0.98; B -0.24 -2.57 -1.79; B -0.75 2.91 0.95; B -2.37 -1.15 1.77; Ta -3.05 0.82 0.75; B -0.03 -0.33 3.45; B -1.88 -2.71 -1.22; B 2.60 -2.46 -0.03"}, "moving_most_across_the_top": "the guest", "at_the_end": {"neighbours": {"B": {"count": 6, "shortest_Å": 2.25, "mean_Å": 2.32}, "Ta": {"count": 6, "shortest_Å": 2.85, "mean_Å": 3.0}}, "charge_e": 0.7, "volume_Å³": 11.9, "moment_μB": 0.0}, "jump_Å": 1.78, "neighbours_left_behind": 3, "other_atoms_that_moved_over_1_Å": [], "band": [[0.0, 0.0], [0.2, 0.02], [0.5, 0.05], [0.7, 0.14], [0.8, 0.19], [1.1, 0.15], [1.5, 0.02], [1.8, -0.09]], "moved_with_spin": false, "rise_in_the_cell's_pressure_from_start_to_top_GPa": -0.06, "estimated_change_at_a_relaxed_volume_eV": {"barrier": 0.0}}}], "run_times": ["r²SCAN relaxations and elastic bands in our DFT code, for a hop into a vacancy, 4 runs (119 atoms): 23 to 34 s each on one H200.", "searches for lower electronic states, and single points in r²SCAN, PBEsol and RPBE, in our DFT code, 7 runs (119 to 120 atoms): 27 to 85 s each on one H200.", "a search for paths on the learned potential PET-MAD-S 1.6, 4 runs (119 atoms): 448 to 736 s each on 4 vCPUs (AMD EPYC, Intel Xeon).", "r²SCAN relaxations and elastic bands in our DFT code, for a hop into a vacancy, 4 runs (119 atoms): 17 to 38 s each on one H100.", "searches for lower electronic states, and single points in r²SCAN, PBEsol and RPBE, in our DFT code, 8 runs (119 to 120 atoms): 27 to 72 s each on one H100.", "r²SCAN relaxations in our DFT code, of a guest on the host's site, 4 runs (120 atoms): 122 to 158 s each on 8 vCPUs (AMD EPYC 9755).", "r²SCAN relaxation of an element's crystal in our DFT code, 2 runs (1 to 4 atoms): 11 to 23 s each on 8 vCPUs (AMD EPYC).", "PBEsol relaxation of an element's crystal in our DFT code, 2 runs (1 to 4 atoms): 8 to 18 s each on 8 vCPUs (AMD EPYC).", "RPBE relaxation of an element's crystal in our DFT code, 2 runs (1 to 4 atoms): 9 to 18 s each on 8 vCPUs (AMD EPYC)."]}